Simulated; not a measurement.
{"formula": "Ru4Al3Si", "space_group": "R-3m", "property": "relaxed structure and formation energy", "method": {"name": "r²SCAN", "program": "dft", "known_error": "On alloys and other crystals with few anions or none in our tests, it missed measured formation enthalpies by 0.05 eV per atom and volumes by 1.5% on average. Its competing phases and elements may have used any of our builds. Put on one zero, their energies agreed within 0.13 meV per atom in nine of ten, but about one magnetic run in fifty ended in another state."}, "notes": ["A learned potential took the relaxation's first steps, and DFT finished it. No distortion of lower symmetry was looked for, except any that an order of spins or orbitals brings, so the crystal may be unstable against one.", "The hull is built from a list of measured and predicted phases of these elements, in the same method. Most of those were relaxed by a learned potential and then loosely by DFT, which in a few left the potential's cell as it was.", "In our tests the cohesive energies of 22 transition metals missed by 0.4 eV per atom on average, and a compound carries its elements' errors in proportion.", "The states at the Fermi level are averaged over about 0.1 eV.", "A label such as Ru1 counts that element's sites, in the structure's order.", "The formation energy is relative to hcp Ru, fcc Al and diamond Si."], "caution": "Some of these results are doubtful; see the notes after them.", "structure": {"cell": {"a": 4.186, "c": 20.493}, "sites": [["Ru", "6c", 0, 0, 0.1279], ["Ru", "6c", 0, 0, 0.3778], ["Al", "3a", 0, 0, 0], ["Al", "6c", 0, 0, 0.2524], ["Si", "3b", 0, 0, 0.5]], "relaxed_in": "r²SCAN", "before_relaxation": {"source": "a guess, made by putting other elements into another crystal's structure, and relaxing or resizing it with learned potentials", "space_group": "R-3m", "cell": {"a": 4.185, "c": 20.483}, "sites": [["Ru", "6c", 0, 0, 0.1276], ["Ru", "6c", 0, 0, 0.3778], ["Al", "3a", 0, 0, 0], ["Al", "6c", 0, 0, 0.252], ["Si", "3b", 0, 0, 0.5]]}}, "values": {"formation_energy_eV_per_atom": -0.753, "energy_above_hull_meV_per_atom": 0, "cohesive_energy_eV_per_atom": 5.83, "band_gap_eV": 0.0, "states_at_fermi_level_per_eV_per_atom": 0.64, "unenhanced_sommerfeld_coefficient_mJ_per_K2_per_mol_of_atoms": 1.5, "density_g_per_cm3": 8.22, "volume_Å3_per_atom": 12.96, "magnetic_order": "none", "dimensions_of_bonding": 3, "is_polar": false, "nearest_neighbours_Å": {"Ru–Si": 2.5, "Ru–Al": 2.53}, "neighbours": {"Ru1": "3 Si at 2.54 Å, 5 Al (1 at 2.55, 3 at 2.60 and 1 at 2.62 Å) and 6 Ru (3 at 2.89 and 3 at 2.96 Å)", "Ru2": "1 Si at 2.50 Å, 7 Al (3 at 2.53, 1 at 2.57 and 3 at 2.58 Å) and 6 Ru (3 at 2.96 and 3 at 3.03 Å)", "Al1": "8 Ru (6 at 2.58 and 2 at 2.62 Å) and 6 Al at 2.93 Å", "Al2": "8 Ru at 2.53 to 2.60 Å, 3 Al at 2.93 Å and 3 Si at 2.99 Å", "Si": "8 Ru (2 at 2.50 and 6 at 2.54 Å) and 6 Al at 2.99 Å"}, "lowest_mixture_of_other_formulas": [{"formula": "Ru3Al2Si", "space_group": "Cmmm", "share_of_atoms": 0.5, "formation_energy_eV_per_atom": -0.76, "structure_is_from": "Alexandria"}, {"formula": "Ru6Al5Si", "space_group": "Cmmm", "share_of_atoms": 0.5, "formation_energy_eV_per_atom": -0.743, "structure_is_from": "Alexandria"}], "energy_above_that_mixture_meV_per_atom": -1}, "notes_on_the_results": {"notes": ["Learned potentials relaxed some other structures of this formula and put them higher, and DFT didn't calculate them, so one may still be lower. The nearest is in space group P4/mmm, and is estimated to lie about 15 meV per atom higher.", "The relaxed crystal is itself among the listed phases, one built by analogy with a form of V₃Ru₄Si.", "No lower state came from starting with parallel or opposed spins."]}, "run_times": {"relaxation_and_ground_state": ["The learned potential PET-MAD, first guess at the structure, which DFT may not use (8 atoms): 12 s on 4 vCPUs (AMD EPYC).", "r²SCAN single point, 11 runs: from 6 s (8 atoms, 338 k-points, light settings) to 14 s (16 atoms, 169 k-points, spin-polarised, light settings) on 4 vCPUs (AMD EPYC), summing to 2.0 min.", "r²SCAN relaxation (8 atoms, 392 k-points, 5 steps): 11 s on 4 vCPUs (AMD EPYC).", "r²SCAN relaxation (8 atoms, 864 k-points, 4 steps): 7 s on 16 vCPUs (AMD EPYC).", "r²SCAN single point with band energies (8 atoms, 500 k-points, bands at 213 k-points): 16 s on 4 vCPUs (AMD EPYC).", "Together these used 13 vCPU-minutes."]}}